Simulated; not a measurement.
{"formula": "PbIr2O6", "space_group": "P-31m", "property": "relaxed structure and formation energy", "method": {"name": "r²SCAN", "program": "dft", "known_error": "On oxides and halides in our tests, it missed measured formation enthalpies by 0.07 eV per atom and volumes by 1% on average. Its competing phases and elements may have used any of our builds. Put on one zero, their energies agreed within 0.13 meV per atom in nine of ten, but about one magnetic run in fifty ended in another state."}, "notes": ["A learned potential took the relaxation's first steps, and DFT finished it. No distortion of lower symmetry was looked for, except any that an order of spins or orbitals brings, so the crystal may be unstable against one.", "The values with spin–orbit coupling rest on a further run, with no atom moved and the spins started along c. All the others leave it out.", "The hull is built from a list of measured and predicted phases of these elements, in the same method. Most of those were relaxed by a learned potential and then loosely by DFT, which in a few left the potential's cell as it was.", "In our tests the cohesive energies of 22 transition metals missed by 0.4 eV per atom on average, and a compound carries its elements' errors in proportion.", "Without spin–orbit coupling, which lowers free atoms of Tl, Pb, Bi and Po, the cohesive energy is too high.", "The states at the Fermi level are averaged over about 0.1 eV.", "The formation energy is relative to fcc Pb, fcc Ir and O₂ molecules.", "Our list of phases has no other structure of this formula, so none was compared.", "Without a U, r²SCAN can turn an insulating oxide or halide with moments into a metal.", "r²SCAN can give a metal moments that are too large, or that the real one lacks, and can choose the wrong order."], "caution": "Some of these results are doubtful; see the notes after them.", "values": {"formation_energy_eV_per_atom": -0.918, "energy_above_hull_meV_per_atom": 73, "cohesive_energy_eV_per_atom": 4.71, "band_gap_eV": 0.0, "states_at_fermi_level_per_eV_per_atom": 0.35, "unenhanced_sommerfeld_coefficient_mJ_per_K2_per_mol_of_atoms": 0.81, "density_g_per_cm3": 9.38, "volume_Å3_per_atom": 13.53, "magnetic_order": "ferromagnetic", "kind_of_order_is_decided_in_this_method": true, "net_moment_μB_per_formula_unit": 2.02, "formation_energy_with_spin_orbit_eV_per_atom": -0.92, "band_gap_with_spin_orbit_eV": 0.0, "dimensions_of_bonding": 3, "is_polar": false, "nearest_neighbours_Å": {"Ir–O": 1.96, "Pb–O": 2.48}, "neighbours": {"Pb": "6 O at 2.48 Å [PbO₆ octahedron]", "Ir": "6 O at 1.96 Å [IrO₆ octahedron, angles 77 to 95°]", "O": "2 Ir at 1.96 Å (103° apart) and 1 Pb at 2.48 Å"}, "shortest_distances_of_other_pairs_Å": {"Ir–Ir": 3.06, "Pb–Ir": 3.95}, "lowest_mixture_of_other_formulas": [{"formula": "Pb2Ir2O7", "space_group": "Fd-3m", "share_of_atoms": 0.611, "formation_energy_eV_per_atom": -1.102, "structure_is_from": "the Materials Project"}, {"formula": "IrO2", "space_group": "P4_2/mnm", "share_of_atoms": 0.333, "formation_energy_eV_per_atom": -0.949, "structure_is_from": "the Materials Project"}, {"formula": "O2", "space_group": "C2/m", "share_of_atoms": 0.056, "formation_energy_eV_per_atom": -0.028, "structure_is_from": "the Materials Project"}], "energy_above_that_mixture_meV_per_atom": 73}, "structure": {"cell": {"a": 5.293, "c": 5.017}, "sites": [["Pb", "1a", 0, 0, 0], ["Ir", "2d", "1/3", "2/3", 0.5], ["O", "6k", 0.3783, 0, 0.292]], "relaxed_in": "r²SCAN", "before_relaxation": {"source": "a calculated one, made by putting other elements into a structure from the Materials Project or the Crystallography Open Database and relaxing it with the learned potential PET-OMat", "space_group": "P-31m", "cell": {"a": 5.348, "c": 5.135}, "sites": [["Pb", "1a", 0, 0, 0], ["Ir", "2d", "1/3", "2/3", 0.5], ["O", "6k", 0.3792, 0, 0.2934]]}}, "notes_on_the_results": {"notes": ["Through its 6 O, Pb shares corners with 12 Ir. Through its 6 O, Ir shares edges with 3 Ir, and corners with 6 Pb.", "The Ir ions lie on a symmetry axis and, by a rough count from the net moment, may have their d level partly filled, and no run started from a Jahn–Teller distortion that alternates from ion to ion. So r²SCAN could have missed a gap that needs such a distortion, or an order of the orbitals or charges.", "With spin–orbit coupling any gap is at most 0.03 eV. Its states at the Fermi level have no value with spin–orbit coupling, since the ground state and the further runs with it and without it don't all have the same net moment, which may or may not be the coupling's doing.", "The moments vanish in a run with spin–orbit coupling, so the magnetic order that is given may exist only without it."]}, "run_times": {"relaxation_and_ground_state": ["The learned potential PET-MAD, first guess at the structure, which DFT may not use (9 atoms): 10 s on 4 vCPUs (AMD EPYC).", "r²SCAN single point, 2 runs (9 atoms, spin-polarised): 6 s (96 k-points) and 20 s (10×10×10 k-mesh) on 4 vCPUs (Intel Xeon).", "r²SCAN relaxation (9 atoms, 392 k-points, spin-polarised, 6 steps): 9 s on 16 vCPUs (AMD EPYC).", "r²SCAN single point, 9 runs: from 6 s (9 atoms, 150 k-points, light settings) to 61 s (36 atoms, 48 k-points, spin-polarised, light settings) on 4 vCPUs (Intel Xeon), summing to 3.6 min.", "r²SCAN single point, 2 runs (18 atoms, 96 k-points, spin-polarised, light settings): 7 to 10 s each on 16 vCPUs (Intel Xeon 6975P-C).", "r²SCAN single point (9 atoms, 150 k-points, spin-polarised, light settings): 88 s on 4 vCPUs (Intel Xeon 6975P-C).", "r²SCAN single point with band energies (9 atoms, 10×10×10 k-mesh, bands at 249 k-points, spin-polarised): 58 s on 4 vCPUs (Intel Xeon Platinum 8259CL).", "r²SCAN single point with density of states (9 atoms, 150 k-points, 1,200-point k-mesh for the density of states, spin-polarised): 17 s on 4 vCPUs (Intel Xeon 6975P-C).", "r²SCAN+SOC single point with density of states (9 atoms, 150 k-points, 1,200-point k-mesh for the density of states): 38 s on 16 vCPUs (AMD EPYC).", "r²SCAN+SOC single point with density of states (9 atoms, 150 k-points, 1,200-point k-mesh for the density of states): 6.0 min on 4 vCPUs (Intel Xeon Platinum 8124M).", "r²SCAN+SOC single point with density of states (9 atoms, 150 k-points, 1,200-point k-mesh for the density of states): 13 s on one H100 GPU.", "r²SCAN+SOC single point with band energies, 2 runs (9 atoms, 150 k-points): 28 s (bands at 18 k-points) and 82 s (with a search for the band edges over many further k-points) on 16 vCPUs (AMD EPYC).", "Together these used 98 vCPU-minutes and 13 s of an H100."]}}